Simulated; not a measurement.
{"formula": "ZrO2", "space_group": "P2_1/c", "property": "a dopant's or impurity's charge states, levels and formation energy", "of": {"defect": "interstitial Mn"}, "series": ["Guests between the atoms in ZrO2 (P2_1/c)", "Mn between the atoms in different crystals"], "results": {"r²SCAN": {"method": {"name": "r²SCAN supercell at one k-point, searched from several starting structures in PBEsol, corrected for its size, and set against HSE06's band edges, with the energies of the states that are stable or nearly so from a larger supercell of 144 atoms", "program": "VASP 6.6.1 for the supercells and the alignment of the band edges, and our DFT code for the host's permittivities, gap in HSE06 and competing phases, with our own scripts for the search, the relaxations and the size correction", "known_error": "As it's run here, against 10 measured levels of interstitials (all in Si or Ge), this method was 0.08 eV off on average, or 7% of the gap (18% at worst), where guessing mid-gap is 27% off. Any that it didn't find in the gap (2) count as at its edge. That passed our mark. The tests of the method as it's run here weren't blind: the calculation, and our rules for which values count, were refined after results on those cases had been seen, though nothing was fitted to them. Formation energies were checked only for 8 interstitial 3d metals in Si, and were 0.43 eV (16%) from measured ones on average, and mostly too low.", "formation_energies": "They are VASP's, all lowered by 0.14 eV, which is our DFT code's difference from it on single points at a charge of +2, each with its own elements. That is because VASP's PAW files here are lighter."}, "values": {"host_band_gap_in_HSE06_eV": 5.21, "stable_charges": [4, 3, 2, 1, -1, -2], "further_charges_may_be_stable": true, "transition_levels": [{"charges": "+4/+3", "above_valence_band_eV": 0.73, "below_conduction_band_eV": 4.48}, {"charges": "+3/+2", "above_valence_band_eV": 2.29, "below_conduction_band_eV": 2.92}, {"charges": "+2/+1", "above_valence_band_eV": 3.93, "below_conduction_band_eV": 1.28}, {"charges": "+1/-1", "above_valence_band_eV": 4.44, "below_conduction_band_eV": 0.76}, {"charges": "-1/-2", "above_valence_band_eV": 5.06, "below_conduction_band_eV": 0.14}], "formation_energy_with_fermi_level_at_valence_band_top_eV": {"+5": -7.72, "+4": -7.89, "+3": -7.16, "+2": -4.87, "+1": -0.94, "0": 3.51, "-1": 7.94, "-2": 13.01, "-3": 18.5}, "formation_energy_with_fermi_level_in_mid_gap_eV": 0.33, "growth_for_these_energies": {"favours_the_defect": "most", "chemical_potentials_from_elements_at_0_K_eV": {"Mn": 0.0}, "in_equilibrium_with": ["elemental Mn"]}, "unpaired_electrons": {"+4": 3, "+3": 4, "+2": 3, "+1": null, "-1": 2, "-2": 1}}, "bader_charges": {"method": "Bader's partition of r²SCAN's density in our DFT code, on VASP's structures and spins, in units of e. They are usually much smaller than formal charges.", "by_the_cell's_charge": {"+4": {"guest": 1.86, "nearest_neighbours": [{"element": "O", "count": 5, "mean_charge": -1.22, "in_the_perfect_crystal": -1.33}]}, "+3": {"guest": 1.66, "nearest_neighbours": [{"element": "O", "count": 4, "mean_charge": -1.28, "in_the_perfect_crystal": -1.32}]}, "+2": {"guest": 1.32, "nearest_neighbours": [{"element": "O", "count": 4, "mean_charge": -1.3, "in_the_perfect_crystal": -1.32}]}, "+1": {"guest": 1.0, "nearest_neighbours": [{"element": "O", "count": 4, "mean_charge": -1.32, "in_the_perfect_crystal": -1.32}]}, "−1": {"guest": 0.57, "nearest_neighbours": [{"element": "O", "count": 4, "mean_charge": -1.35, "in_the_perfect_crystal": -1.34}]}, "−2": {"guest": 0.35, "nearest_neighbours": [{"element": "O", "count": 4, "mean_charge": -1.35, "in_the_perfect_crystal": -1.34}]}}}, "second_code": {"method": "Our DFT code repeated the stable states in r²SCAN as single points on VASP's structures and spins, with its own PAW files and its own energies of the elements. It then searched each for a lower electronic state, with the spin free and the atoms held. The structures, the band edges, any change in a larger supercell and any hydrogen-like estimate are taken from the first calculation, so those aren't checked.", "levels_above_valence_band": {"(+4/+3)": {"VASP_eV": 0.73, "dft_eV": 0.81, "difference_as_percent_of_the_gap": 1.6}, "(+3/+2)": {"VASP_eV": 2.29, "dft_eV": 2.3, "difference_as_percent_of_the_gap": 0.3}, "(+2/+1)": {"VASP_eV": 3.93, "dft_eV": 3.96, "difference_as_percent_of_the_gap": 0.5}, "(+1/−1)": {"VASP_eV": 4.44, "dft_eV": 4.47, "difference_as_percent_of_the_gap": 0.5}, "(−1/−2)": {"VASP_eV": 5.06, "dft_eV": 5.05, "difference_as_percent_of_the_gap": -0.2}}, "formation_energy_from_the_elements_in_mid_gap": {"VASP_eV": 0.48, "dft_eV": 0.34, "difference_as_percent": -29.9}, "search_by_charge": {"+4": "It found no state more than 0.05 eV lower.", "+3": "It found no state more than 0.05 eV lower.", "+2": "It found no state more than 0.05 eV lower.", "+1": "It found no state more than 0.05 eV lower.", "−1": "It found no state more than 0.05 eV lower.", "−2": "It found no state more than 0.05 eV lower."}}}, "HSE06": {"method": {"name": "HSE06 supercell at one k-point, with the atoms relaxed from where r²SCAN left them after a search in PBEsol, and also from where the other hybrid did, and corrected for its size, with r²SCAN's changes of energy in a larger supercell of 144 atoms", "program": "Our DFT code, after the semilocal runs in VASP 6.6.1, with our own scripts for the search, the relaxations and the size correction", "known_error": "As it's run here, against 9 measured levels of interstitials (all in Si or Ge), this method was 0.13 eV off on average, or 12% of the gap (28% at worst), where guessing mid-gap is 26% off. Any that it didn't find in the gap (2) count as at its edge. That missed our pass mark, since it lacked over a fifth of the levels. It gave no value for 1 more. The tests of the method as it's run here weren't blind: the calculation, and our rules for which values count, were refined after results on those cases had been seen, though nothing was fitted to them."}, "values": {"host_band_gap_eV": 5.29, "stable_charges": [4, 3, 2, 1, 0, -1], "further_charges_may_be_stable": true, "transition_levels": [{"charges": "+4/+3", "above_valence_band_eV": 0.33, "below_conduction_band_eV": 4.95}, {"charges": "+3/+2", "above_valence_band_eV": 2.31, "below_conduction_band_eV": 2.98}, {"charges": "+2/+1", "above_valence_band_eV": 4.02, "below_conduction_band_eV": 1.27}, {"charges": "+1/0", "above_valence_band_eV": 4.65, "below_conduction_band_eV": 0.63}, {"charges": "0/-1", "above_valence_band_eV": 4.85, "below_conduction_band_eV": 0.44}]}}, "DD-RSH-CAM": {"method": {"name": "DD-RSH-CAM supercell at one k-point, with the atoms relaxed from where r²SCAN left them after a search in PBEsol, and also from where the other hybrid did, and corrected for its size, with r²SCAN's changes of energy in a larger supercell of 144 atoms", "program": "Our DFT code, after the semilocal runs in VASP 6.6.1, with our own scripts for the search, the relaxations and the size correction", "known_error": "As it's run here, against 9 measured levels of interstitials (all in Si or Ge), this method was 0.23 eV off on average, or 20% of the gap (54% at worst), and mostly too high, where guessing mid-gap is 26% off. Any that it didn't find in the gap (2) count as at its edge. That missed our pass mark, since it lacked over a fifth of the levels. It gave no value for 1 more. The tests of the method as it's run here weren't blind: the calculation, and our rules for which values count, were refined after results on those cases had been seen, though nothing was fitted to them."}, "values": {"host_band_gap_eV": 6.33, "stable_charges": null, "transition_levels": [{"charges": "+3/+2", "above_valence_band_eV": 3.42, "below_conduction_band_eV": 2.9}, {"charges": "+2/+1", "above_valence_band_eV": 4.32, "below_conduction_band_eV": 2.01}, {"charges": "+1/0", "above_valence_band_eV": 5.31, "below_conduction_band_eV": 1.01}, {"charges": "0/-1", "above_valence_band_eV": 5.68, "below_conduction_band_eV": 0.65}, {"charges": "-1/-3", "above_valence_band_eV": 6.17, "below_conduction_band_eV": 0.15}], "capture_of_a_carrier": {"charge_before": 2, "captures": "hole", "zero_phonon_line_eV": 3.42, "relaxation_energy_eV": 1.11, "mean_phonon_energy_meV": 66, "huang_rhys_factor": 17.0, "classical_barrier_to_nonradiative_capture_eV": 1.2, "emission_peak_if_radiative_eV": 2.31, "emission_width_at_300_K_eV": 0.69}}}}, "formation_energy_from_the_elements_in_mid_gap": {"about": "The guest comes from its element at 0 K, and any atom that it replaces returns to its own, so no compound limits their chemical potentials. The Fermi level is in the middle of HSE06's gap, and each method has its own lowest charge there. The elements have r²SCAN's structures and magnetic orders in each method, but for weak moments and moves worth under 0.05 eV, and any change that r²SCAN found in a larger supercell is added in each. Unless it's noted otherwise, the r²SCAN and rev-vdW-DF2 values are VASP's, shifted by our DFT code's difference from it on single points in r²SCAN. The HSE06 value comes from the same code and supercells as its levels, with no dispersion forces. The rev-vdW-DF2 value comes from single points in VASP on r²SCAN's structures and spins, at each charge within 0.5 eV of the lowest in r²SCAN. HSE06's and rev-vdW-DF2's formation energies haven't been checked against measurements. HSE06's value rests on elemental Mn, and a hybrid is poorly suited to a magnetic metal.", "r²SCAN": {"program": "VASP, shifted towards our DFT code", "charge": 2, "energy_eV": 0.34}, "HSE06": {"program": "our DFT code", "charge": 2, "energy_eV": 0.1, "by_charge_with_fermi_level_at_valence_band_top_eV": {"+4": -7.82, "+3": -7.49, "+2": -5.18, "+1": -1.17, "0": 3.48, "−1": 8.33}}, "rev-vdW-DF2": {"program": "VASP, shifted towards our DFT code", "charge": 2, "energy_eV": 0.8}, "agreement": {"on_the_sign": "too near zero to tell", "spread_eV": 0.7, "spread_as_percent_of_the_mean_size": 169}}, "explaining_quantities": {"about": "These are for the first supercell, and the charges that came out stable, except those whose energy is only an estimate. Each functional relaxes from the last one's structure, and stops once it's predicted to gain under 8 meV more (16 in r²SCAN, after its first step), so distances may be a few hundredths of an Å off its own minimum, or still the last one's. One k-point can split bonds that should be equal, by as much as 6% for a soft centre in a narrow gap, and so a splitting of that size doesn't show a real distortion. A guest's move off its site may be false too. Orbitals are Kohn–Sham ones at the supercell's one k-point, which misses the band edges, and count from that functional's own valence-band top with no correction for the cell's charge, so they aren't transition levels. The nearest atoms needn't all be bonded.", "host_band_edges_on_r²SCAN's_structure_with_the_mean_potentials_aligned": {"r²SCAN": {"valence_band_top_eV": 0.0, "conduction_band_bottom_eV": 4.15}, "HSE06": {"valence_band_top_eV": -0.7, "conduction_band_bottom_eV": 4.51}}, "host_static_permittivity_in_r²SCAN_principal_values": [16.5, 21.0, 22.8], "r²SCAN": {"moments_and_shares": "within VASP's atomic spheres", "by_charge": {"+4": {"nearest_atoms_Å": {"O": [1.83, 1.83, 1.84, 1.85, 1.87]}, "largest_move_of_a_host_atom_Å": 0.55, "the_cell's_moment_μB": 3, "moment_on_the_guest_μB": 2.66, "highest_filled_orbital": {"eV": -0.14, "percent_on_the_guest": 7}, "lowest_empty_orbital": {"eV": 1.25, "percent_on_the_guest": 60}}, "+3": {"nearest_atoms_Å": {"O": [1.85, 1.86, 1.87, 1.89]}, "largest_move_of_a_host_atom_Å": 0.4, "the_cell's_moment_μB": 4, "moment_on_the_guest_μB": 3.52, "highest_filled_orbital": {"eV": -0.09, "percent_on_the_guest": 44}, "lowest_empty_orbital": {"eV": 2.47, "percent_on_the_guest": 67}}, "+2": {"no_atom_moved_in_this_functional": true, "nearest_atoms_Å": {"O": [1.88, 1.88, 1.9, 1.91]}, "largest_move_of_a_host_atom_Å": 0.26, "the_cell's_moment_μB": 3, "moment_on_the_guest_μB": 2.83, "highest_filled_orbital": {"eV": 1.71, "percent_on_the_guest": 67}, "lowest_empty_orbital": {"eV": 3.81, "percent_on_the_guest": 62}}, "+1": {"is_settled": false, "no_atom_moved_in_this_functional": true, "nearest_atoms_Å": {"O": [1.93, 1.93, 1.95, 1.95]}, "largest_move_of_a_host_atom_Å": 0.23, "the_cell's_moment_μB": 2, "moment_on_the_guest_μB": 2.13, "highest_filled_orbital": {"eV": 3.12, "percent_on_the_guest": 70}, "lowest_empty_orbital": {"eV": 4.21, "percent_on_the_guest": 3}}, "-1": {"nearest_atoms_Å": {"O": [1.91, 1.97, 2.05, 2.24]}, "largest_move_of_a_host_atom_Å": 0.26, "the_cell's_moment_μB": 2, "moment_on_the_guest_μB": 2.58, "highest_filled_orbital": {"eV": 3.15, "percent_on_the_guest": 54}, "lowest_empty_orbital": {"eV": 4.3, "percent_on_the_guest": 8}}, "-2": {"nearest_atoms_Å": {"O": [1.94, 2.0, 2.02, 2.13]}, "largest_move_of_a_host_atom_Å": 0.27, "the_cell's_moment_μB": 1, "moment_on_the_guest_μB": 1.82, "highest_filled_orbital": {"eV": 3.72, "percent_on_the_guest": 45}, "lowest_empty_orbital": {"eV": 4.34, "percent_on_the_guest": 1}}}}, "HSE06": {"moments_and_shares": "Hirshfeld's and Voronoi's, in our DFT code", "by_charge": {"+5": {"is_settled": false, "nearest_atoms_Å": {"O": [1.81, 1.81, 1.83, 1.84, 1.87]}, "largest_move_of_a_host_atom_Å": 0.59, "the_cell's_moment_μB": 4, "moment_on_the_guest_μB": 2.67, "highest_filled_orbital": {"eV": -0.18, "percent_on_the_guest": 1}, "lowest_empty_orbital": {"eV": 1.67, "percent_on_the_guest": 0}}, "+4": {"nearest_atoms_Å": {"O": [1.81, 1.82, 1.82, 1.83, 1.86]}, "largest_move_of_a_host_atom_Å": 0.58, "the_cell's_moment_μB": 3, "moment_on_the_guest_μB": 2.66, "highest_filled_orbital": {"eV": -0.17, "percent_on_the_guest": 1}, "lowest_empty_orbital": {"eV": 2.47, "percent_on_the_guest": 52}}, "+3": {"nearest_atoms_Å": {"O": [1.84, 1.85, 1.87, 1.87]}, "largest_move_of_a_host_atom_Å": 0.4, "the_cell's_moment_μB": 4, "moment_on_the_guest_μB": 3.5, "highest_filled_orbital": {"eV": -0.14, "percent_on_the_guest": 1}, "lowest_empty_orbital": {"eV": 3.91, "percent_on_the_guest": 52}}, "+2": {"nearest_atoms_Å": {"O": [1.89, 1.89, 1.9, 1.9]}, "largest_move_of_a_host_atom_Å": 0.27, "the_cell's_moment_μB": 3, "moment_on_the_guest_μB": 2.78, "highest_filled_orbital": {"eV": 1.81, "percent_on_the_guest": 63}, "lowest_empty_orbital": {"eV": 5.29, "percent_on_the_guest": 19}}, "+1": {"nearest_atoms_Å": {"O": [2.03, 2.04, 2.04, 2.04], "Zr": [2.51, 2.51]}, "largest_move_of_a_host_atom_Å": 0.23, "the_cell's_moment_μB": 4, "moment_on_the_guest_μB": 3.72, "highest_filled_orbital": {"eV": 2.97, "percent_on_the_guest": 52}, "lowest_empty_orbital": {"eV": 5.31, "percent_on_the_guest": 5}}, "0": {"nearest_atoms_Å": {"O": [2.04, 2.05, 2.14, 2.15, 2.23], "Zr": [2.45]}, "largest_move_of_a_host_atom_Å": 0.28, "the_cell's_moment_μB": 3, "moment_on_the_guest_μB": 3.58, "highest_filled_orbital": {"eV": 4.1, "percent_on_the_guest": 24}, "lowest_empty_orbital": {"eV": 5.39, "percent_on_the_guest": 5}}, "-1": {"nearest_atoms_Å": {"O": [1.92, 1.98, 2.05, 2.24]}, "largest_move_of_a_host_atom_Å": 0.27, "the_cell's_moment_μB": 2, "moment_on_the_guest_μB": 2.81, "highest_filled_orbital": {"eV": 3.73, "percent_on_the_guest": 40}, "lowest_empty_orbital": {"eV": 5.42, "percent_on_the_guest": 3}}}}, "DD-RSH-CAM": {"moments_and_shares": "Hirshfeld's and Voronoi's, in our DFT code", "by_charge": {"+5": {"is_settled": false, "nearest_atoms_Å": {"O": [1.8, 1.81, 1.82, 1.83, 1.85]}, "largest_move_of_a_host_atom_Å": 0.62, "the_cell's_moment_μB": 4, "moment_on_the_guest_μB": 2.94, "highest_filled_orbital": {"eV": -0.17, "percent_on_the_guest": 0}, "lowest_empty_orbital": {"eV": 3.33, "percent_on_the_guest": 0}}, "+3": {"is_settled": false, "nearest_atoms_Å": {"O": [1.84, 1.86, 1.86, 1.87]}, "largest_move_of_a_host_atom_Å": 0.4, "the_cell's_moment_μB": 4, "moment_on_the_guest_μB": 3.65, "highest_filled_orbital": {"eV": -0.15, "percent_on_the_guest": 0}, "lowest_empty_orbital": {"eV": 5.4, "percent_on_the_guest": 39}}, "+2": {"is_settled": false, "nearest_atoms_Å": {"O": [1.89, 1.89, 1.9, 1.9]}, "largest_move_of_a_host_atom_Å": 0.27, "the_cell's_moment_μB": 3, "moment_on_the_guest_μB": 2.88, "highest_filled_orbital": {"eV": 1.97, "percent_on_the_guest": 63}, "lowest_empty_orbital": {"eV": 6.35, "percent_on_the_guest": 4}}, "+1": {"is_settled": false, "nearest_atoms_Å": {"O": [2.02, 2.02, 2.06, 2.06], "Zr": [2.52, 2.52]}, "largest_move_of_a_host_atom_Å": 0.25, "the_cell's_moment_μB": 4, "moment_on_the_guest_μB": 4.02, "highest_filled_orbital": {"eV": 3.92, "percent_on_the_guest": 38}, "lowest_empty_orbital": {"eV": 6.2, "percent_on_the_guest": 6}}, "0": {"is_settled": false, "nearest_atoms_Å": {"O": [2.03, 2.04, 2.1, 2.12, 2.29], "Zr": [2.48]}, "largest_move_of_a_host_atom_Å": 0.32, "the_cell's_moment_μB": 3, "moment_on_the_guest_μB": 4.03, "highest_filled_orbital": {"eV": 4.56, "percent_on_the_guest": 13}, "lowest_empty_orbital": {"eV": 6.42, "percent_on_the_guest": 2}}, "-1": {"is_settled": false, "nearest_atoms_Å": {"O": [2.03, 2.05, 2.14, 2.19, 2.27], "Zr": [2.51]}, "largest_move_of_a_host_atom_Å": 0.29, "the_cell's_moment_μB": 2, "moment_on_the_guest_μB": 3.88, "highest_filled_orbital": {"eV": 4.57, "percent_on_the_guest": 18}, "lowest_empty_orbital": {"eV": 6.48, "percent_on_the_guest": 0}}, "-3": {"is_settled": false, "nearest_atoms_Å": {"O": [2.05, 2.05, 2.17, 2.18, 2.25], "Zr": [2.51]}, "largest_move_of_a_host_atom_Å": 0.3, "the_cell's_moment_μB": 2, "moment_on_the_guest_μB": 3.91, "highest_filled_orbital": {"eV": 5.07, "percent_on_the_guest": 3}, "lowest_empty_orbital": {"eV": 6.47, "percent_on_the_guest": 1}}}}}, "structure": {"host": {"relaxed_in": "r²SCAN", "relaxed_by": "our DFT code", "cell": {"a": 5.153, "b": 5.225, "c": 5.33, "beta": 99.41}, "sites": [["Zr", "4e", 0.2239, 0.0421, 0.2903], ["O", "4e", 0.0504, 0.7427, 0.5221], ["O", "4e", 0.4311, 0.167, 0.6554]], "starting_structure": "a measured one from the Crystallography Open Database"}, "defect_in_r²SCAN": {"supercell_vectors_Å": [[6.014, -5.225, -5.27], [6.014, 5.225, -5.27], [3.43, 0.0, 10.51]], "the_16_nearest_atoms_from_the_guest_by_charge_Å": {"+4": [["O", -0.75, 1.48, 0.77], ["O", -0.13, -0.89, 1.6], ["O", -0.3, 0.64, -1.7], ["O", 1.66, 0.82, -0.05], ["O", 0.28, -1.67, -0.8], ["Zr", 1.77, -0.46, -1.87], ["Zr", -2.21, 0.06, 1.65], ["O", -2.5, -1.35, 0.08], ["Zr", -1.56, 2.34, -1.19], ["Zr", 1.13, -2.65, 1.06], ["O", 2.68, -1.48, -0.01], ["Zr", 1.06, 2.72, 1.11], ["O", 1.66, 1.21, 2.51], ["O", -3.08, 1.14, -0.12], ["O", 0.22, 3.28, -0.83], ["Zr", -1.52, -2.96, -1.16]], "+3": [["O", -0.66, 1.55, 0.78], ["O", -0.1, -0.88, 1.63], ["O", -0.17, 0.72, -1.72], ["O", 0.34, -1.66, -0.82], ["O", 2.07, 1.06, -0.17], ["Zr", 1.84, -0.37, -1.81], ["Zr", -2.12, 0.09, 1.65], ["O", -2.49, -1.34, 0.1], ["Zr", -1.47, 2.38, -1.17], ["Zr", 1.18, -2.59, 1.06], ["O", 2.72, -1.41, 0.0], ["Zr", 1.15, 2.76, 1.09], ["O", -2.99, 1.18, -0.12], ["O", 1.73, 1.23, 2.47], ["Zr", -1.43, -2.92, -1.16], ["O", 0.3, 3.36, -0.83]], "+2": [["O", -0.05, 0.82, -1.69], ["O", 0.05, -0.82, 1.69], ["O", 0.47, -1.66, -0.81], ["O", -0.48, 1.66, 0.81], ["Zr", 1.89, -0.21, -1.66], ["Zr", -1.9, 0.2, 1.66], ["O", 2.35, 1.27, -0.13], ["O", -2.36, -1.27, 0.13], ["Zr", -1.32, 2.47, -1.11], ["Zr", 1.31, -2.47, 1.11], ["O", 2.84, -1.28, 0.07], ["O", -2.85, 1.28, -0.08], ["Zr", 1.29, 2.84, 1.11], ["Zr", -1.3, -2.85, -1.11], ["O", 1.88, 1.34, 2.5], ["O", -1.89, -1.34, -2.5]], "+1, not settled": [["O", 0.46, -1.68, -0.83], ["O", -0.48, 1.68, 0.83], ["O", 0.02, 0.86, -1.75], ["O", -0.03, -0.87, 1.74], ["Zr", 1.86, -0.2, -1.65], ["Zr", -1.87, 0.19, 1.64], ["O", 2.37, 1.29, -0.14], ["O", -2.38, -1.29, 0.13], ["Zr", -1.29, 2.4, -1.08], ["Zr", 1.28, -2.41, 1.08], ["O", 2.88, -1.29, 0.06], ["O", -2.89, 1.28, -0.07], ["Zr", 1.28, 2.85, 1.11], ["Zr", -1.3, -2.86, -1.11], ["O", 1.88, 1.34, 2.5], ["O", -1.89, -1.35, -2.5]], "-1": [["O", -0.86, -1.36, 1.04], ["O", 1.5, 0.91, -0.9], ["O", -1.39, 1.5, 0.16], ["O", 1.04, 0.98, 1.72], ["Zr", 0.93, -0.64, -2.36], ["Zr", 0.46, 2.57, 0.32], ["Zr", -2.58, -0.18, 0.78], ["O", -0.87, 0.46, -2.54], ["Zr", 2.63, -0.22, 0.72], ["Zr", 0.52, -2.71, 0.22], ["O", -0.23, -2.28, -1.74], ["O", 2.25, -1.74, -0.78], ["Zr", 0.0, -0.63, 2.99], ["O", 1.59, -1.72, 2.0], ["O", -1.74, 0.4, 2.67], ["Zr", -2.05, 2.02, -1.9]], "-2": [["O", -0.93, -1.46, 0.89], ["O", 1.44, 0.89, -1.07], ["O", -1.39, 1.46, -0.09], ["O", 1.07, 1.01, 1.55], ["Zr", 0.44, 2.54, 0.12], ["Zr", -2.57, -0.21, 0.56], ["Zr", 2.61, -0.24, 0.54], ["Zr", 0.84, -0.66, -2.49], ["Zr", 0.48, -2.71, 0.0], ["Zr", -0.01, -0.64, 2.68], ["O", -0.91, 0.45, -2.78], ["O", 2.22, -1.75, -0.98], ["O", 1.63, -1.78, 1.79], ["O", -1.78, 0.4, 2.47], ["O", -0.26, -2.35, -1.98], ["Zr", -2.07, 2.0, -2.1]]}}}, "notes": {"on all the methods": ["Charges from +5 to −3 were calculated, in a supercell of 72 atoms whose images lie 9.6 Å apart. There, at one mean-value k-point, away from Γ, VASP relaxed 172 defect structures with PBEsol, and then, with r²SCAN, the best at each charge that the defect held. A relaxation stops, often at its first step in the second functional, once it is predicted to gain under 4 meV more in the first or 8 meV in the second (16 after its first step), and that gain is counted. One that runs out of steps may have up to 50 meV left. The size correction (after Kumagai and Oba) uses a static permittivity of 17 to 23 by axis. Of the structures in PBEsol, 84 began from random places, at charges of +5, +4, +3, +2, +1, 0, −1, −2 and −3. Where PBEsol left other forms near the best there, the lowest few were relaxed in r²SCAN too. Last, 19 in PBEsol began from the best structure of a nearby charge. That stage found no clearly lower state that is counted. Since the first supercell's size can decide between close structures, two more of them, at charges of +3 and 0, were relaxed in r²SCAN in a larger one too. No clearly lower state came of that.", "Only its likeliest places and some random ones were calculated, so a lower one may have been missed.", "A guest that takes a host atom's site, and leaves that atom between the others, can count as this defect too, but the search often misses such forms. The values aren't compared with those of the two as separate defects, which may cost less.", "Only the nearest neighbours are listed, so longer bonds may be left out.", "Every value leaves out spin–orbit coupling, which in r²SCAN hardly changes the host's gap.", "The host was relaxed with its symmetry kept. On a coarser k-mesh that both codes took, VASP's gap with the supercell's PAW files differs from our DFT code's in HSE06 by +0.003 eV (+0.1%), and in DD-RSH-CAM by +0.014 eV (+0.2%).", "DD-RSH-CAM's share of exact exchange comes from the electronic permittivity in r²SCAN, and wasn't made self-consistent. Fitted to the screening in the random-phase approximation on r²SCAN's bands, its inverse range is 1.47 Å⁻¹.", "The search can still miss a lower structure. In 91 settled defects of a random sample, twelve further random starting structures at each charge that they held lowered the least energy at some Fermi level by over 0.1 eV in 11, in r²SCAN's first supercell. The median of those falls was 0.4 eV (17% of the gap), and the largest 1.9 eV. Counting unstable charges too, 27 of 424 states fell by over 0.1 eV. This record's values include no such further random structures.", "To scale any error here, 0.1 eV is 1.9% of this crystal's gap in HSE06. The tests and other runs of ours that the methods' notes cite mostly used earlier builds of the programs."], "on r²SCAN": ["Aligned by the mean electrostatic potential, HSE06's valence-band top lies 0.70 eV below r²SCAN's, and its conduction-band bottom 0.36 eV above r²SCAN's, whose gap is 4.15 eV with the supercell's settings. Unless it is said below, a deep level stays put while those edges move, so its depth changes by that edge's shift.", "With r²SCAN, VASP also relaxed the states that are stable or nearly so in a larger supercell, of 144 atoms whose images lie 12.5 Å apart, and corrected them likewise. That changed their energies by −0.08 eV at +4, −0.02 eV at +3, −0.02 eV at +2, −0.03 eV at +1, −0.05 eV at 0, +0.01 eV at −1, −0.02 eV at −2 and −0.02 eV at −3. One more state was run in that cell, but at a charge of +5, a carrier that was held in the first cell didn't stay localised there by our test, which can be too strict, so its energy is less sure. The results include those changes, while the structures and the relaxation that follows a capture are the first cell's. Any other charge takes the change of the nearest one that was repeated. Counting from the valence-band top, the first cell alone gave (+4/+3) at 0.66 eV; (+3/+2) at 2.29 eV; (+2/+1) at 3.94 eV; (+1/−1) at 4.42 eV; (−1/−2) at 5.09 eV.", "The level (+1/−1) takes more than one electron at once, but there the charge 0 lies 0.01 eV higher, so near that a negative U isn't shown.", "At a charge of +3, with four unpaired electrons and 92% of the atoms' spin on one Mn, it has 4 O at 1.85 to 1.89 Å. At a charge of +2, with three unpaired electrons and 92% of the atoms' spin on one Mn, it has 4 O at 1.88 to 1.91 Å. At a charge of +4, with three unpaired electrons and 91% of the atoms' spin on one Mn, it has 5 O at 1.83 to 1.87 Å. At a charge of +1, with two unpaired electrons and 88% of the atoms' spin on one Mn, it has 4 O at 1.94 Å. At a charge of −1, with two unpaired electrons and 76% of the atoms' spin on one Mn, it has 4 O at 1.91 to 2.24 Å.", "Of that relaxation, 0.29 eV is the correction for the cell's size, mostly for the ions' polarisation beyond it. The motion and its forces are only those within the cell. By the forces that set off that motion, the phonons' mean energy is 59 meV, and so the Huang–Rhys factor is 17. That makes the band 0.57 eV wide at half its height in the cold, and 0.63 eV at 300 K. The two states' parabolas cross 0.92 eV up, which is the classical barrier to capture without light. Any error in HSE06's gap passes into these energies. Stiff modes rule the phonons' mean energy, so the Huang–Rhys factor is a lower bound. This isn't the light of a transition within Mn's own d or f shells, which wasn't calculated. In our tests of an earlier version of this method in GaN, emission peaks were 0.15 to 0.9 eV too low, or 4 to 26% of its gap.", "Where Mn has a partly filled d or f shell, its levels are less sure, since r²SCAN misplaces such a shell. The spin isn't settled, since in the first supercell, with four unpaired electrons the charge of +1 lies only about 0.03 eV higher than with two. At a charge of +5 a state with four unpaired electrons lay lowest in PBEsol, but had some of its charge in a band. So the one that was kept, with two unpaired electrons, may be an excited state, and that charge more stable than it seems. That near the conduction-band bottom, and at so high a charge, (−1/−2) may not lie in the gap at all, given the error of the correction for the cell's size.", "With the Fermi level less than 2.44 eV above the valence-band top its energy is below zero, so it would form until it had pushed the Fermi level back.", "At a charge of −3, where it isn't stable, the last carriers may be the band's own, which only so small a cell holds near the defect. The size correction reaches 3.2 eV in the first supercell, so the energy at a charge of +5 and +4 is less sure. The level (−1/−2) lies inside r²SCAN's own conduction band, and would leave the gap if it moved with that edge to HSE06's. Its structure at a charge of −2 isn't described here, and may differ by bonds that are broken or made. HSE06 often makes so wide a gap too narrow, by a few tenths of an eV or, in the widest, by over 2 eV, so levels may lie further from one edge or both than is given, and one just inside the true gap may be missed. The edges' error also passes into the formation energies of charged states, and of those with a shallow or localised carrier.", "The chemical potentials rest on energies at 0 K in r²SCAN, by our DFT code, of the elements, the host and any competing phases, each relaxed within its symmetry and searched for lower magnetic states in small cells. Those phases were picked from lists of known and predicted crystals by earlier calculations and learned potentials' estimates, so one may have been missed. Unmeasured cells that seem to be only the host with a little of the guest weren't counted."], "on HSE06": ["Our DFT code then relaxed the perfect cell and 14 of the defect's structures in HSE06, on the same lattice. The perfect cell's atoms moved by up to 0.01 Å, which gained 0.04 eV, and the defect's structures were given the same moves beforehand. The valence-band top and the gap of 5.29 eV are HSE06's by our DFT code for the crystal's own cell, whose atoms were relaxed likewise, but on a k-mesh and with its symmetry kept. That widened the gap by 0.08 eV.", "At a charge of +5 the last holes include some on the host's atoms, up to 5.7 Å from the guest. Their level of 0.12 eV is hardly deeper, if at all, than that of a hole in the perfect crystal, which we estimate at 0.27 eV. So that charge isn't counted. Whether a charge more positive than +4 is stable isn't known.", "At each structure's end our DFT code searched for a lower electronic state, with the net spin free. The atoms were held in that search, so it can miss a state that is lower only once they have moved. At a charge of −3 the state that counts is that search's, with opposed moments and no net spin, and lies 0.37 eV below the state with no net spin from which the search began, which is part of its gain on relaxing.", "At a charge of −1 the defect was also relaxed from the structure and spin that it has in DD-RSH-CAM, which gave no clearly lower state that it holds tightly. At a charge of −3 the defect was also relaxed from the structure and spin that it has in DD-RSH-CAM, which gave no clearly lower state that it holds tightly.", "With r²SCAN, VASP also relaxed the states that are stable or nearly so in a larger supercell, of 144 atoms whose images lie 12.5 Å apart, and corrected them likewise. That changed their energies by −0.08 eV at +4, −0.02 eV at +3, −0.02 eV at +2, −0.03 eV at +1, −0.05 eV at 0, +0.01 eV at −1, −0.02 eV at −2 and −0.02 eV at −3. One more state was run in that cell, but at a charge of +5, a carrier that was held in the first cell didn't stay localised there by our test, which can be too strict, so its energy is less sure. HSE06 wasn't run in that cell, and its energies at those charges are given the same changes. Any other charge takes the change of the nearest one that was repeated.", "Counting from the valence-band top, the study from r²SCAN's energies, in HSE06's gap of 5.21 eV on r²SCAN's structure, has (+4/+3) at 0.73 eV; (+3/+2) at 2.29 eV; (+2/+1) at 3.93 eV; (+1/−1) at 4.44 eV; (−1/−2) at 5.06 eV.", "At a charge of +3, with four unpaired electrons and 88% of the atoms' spin on one Mn, it has 4 O at 1.84 to 1.87 Å. At a charge of +2, with three unpaired electrons and 90% of the atoms' spin on one Mn, it has 4 O at 1.90 Å. At a charge of +5, with four unpaired electrons and 67% of the atoms' spin on one Mn, it has 5 O at 1.81 to 1.87 Å. At a charge of +1, with four unpaired electrons and 87% of the atoms' spin on one Mn, it has 4 O at 2.04 Å.", "At a charge of −3 it can rearrange, but the best such structure that was found misses being stable by 0.33 eV where it comes nearest: it has 4 O at 1.93 to 2.19 Å.", "The defect's own relaxation in HSE06 gained 0.34 eV at +5, 0.04 eV at +4, 0.03 eV at +3, 0.01 eV at +2, 0.01 eV at +1, 0.05 eV at 0, 0.01 eV at −1, 0.03 eV at −2 and 0.42 eV at −3.", "Of that relaxation, 0.34 eV is the correction for the cell's size, mostly for the ions' polarisation beyond it. The motion and its forces are only those within the cell. By the forces that set off that motion, the phonons' mean energy is 63 meV, and so the Huang–Rhys factor is 18. That makes the band 0.62 eV wide at half its height in the cold, and 0.68 eV at 300 K. The two states' parabolas cross 0.78 eV up, which is the classical barrier to capture without light. Any error in HSE06's gap passes into these energies. Stiff modes rule the phonons' mean energy, so the Huang–Rhys factor is a lower bound. This isn't the light of a transition within Mn's own d or f shells, which wasn't calculated. This hybrid's light, as it's calculated here, wasn't checked against measurement.", "Where Mn has a partly filled d or f shell, its levels are less sure, since its starting structures and spins come from semilocal functionals, and a hybrid too can misplace such a shell. That near the valence-band top, and at so high a charge, (+5/+4) may not lie in the gap at all, given the error of the correction for the cell's size. At a charge of +5 the correction for the cell's size is 1.9 eV. It takes the charge as a point, and hasn't been tested here at so high a charge, so what rests on that state is less sure than usual.", "The charge 0 is stable by only 0.10 eV, which is within this method's error, so it may not be stable at all. HSE06 often makes so wide a gap too narrow, by a few tenths of an eV or, in the widest, by over 2 eV, so levels may lie further from one edge or both than is given, and one just inside the true gap may be missed.", "The search can miss holes that are trapped on separate anions, and the hybrid was given a further start for them only where its notes say so, on one choice of atoms. So a state with several holes may lie lower than any here, by some tenths of an eV or more, which would move or add levels on the valence band's side."], "on DD-RSH-CAM": ["Our DFT code then relaxed the perfect cell and 14 of the defect's structures in DD-RSH-CAM, on the same lattice. The perfect cell's atoms moved by up to 0.06 Å, which gained 0.17 eV, and the defect's structures were given the same moves beforehand. The valence-band top and the gap of 6.33 eV are DD-RSH-CAM's by our DFT code for the crystal's own cell, whose atoms were relaxed likewise, but on a k-mesh and with its symmetry kept. That widened the gap by 0.17 eV. DD-RSH-CAM's share of exact exchange falls from 100% at short range to 21% at long range, which is the inverse of the crystal's electronic permittivity, and is half way between at 0.3 Å. Where a band edge is made of d levels whose shell isn't full, DD-RSH-CAM's gap can be far too wide: by 1 to 3 eV in the monoxides from MnO to NiO (Liu et al., 2020, J. Phys.: Condens. Matter 32, 015502). In our tests it is 0.7 eV too wide in TiO₂, whose shell is empty, and in LiCoO₂, whose cobalt has no moment, it is 6.5 eV where HSE06 gives 4.2.", "At a charge of +5 the last holes include some on the host's atoms, up to 5.7 Å from the guest. So that charge isn't counted. Whether a charge more positive than +3 is stable isn't known.", "At each structure's end our DFT code searched for a lower electronic state, with the net spin free. The atoms were held in that search, so it can miss a state that is lower only once they have moved. At a charge of +1 the state that counts is that search's, with four unpaired electrons, and lies 1.02 eV below the state with two unpaired electrons from which the search began, which is part of its gain on relaxing. At a charge of −3 the state that counts is that search's, with two unpaired electrons, and lies 2.05 eV below the state with no net spin from which the search began, which is part of its gain on relaxing.", "At a charge of −1 the defect was also relaxed from the structure and spin that it has in HSE06, which gave no clearly lower state that it holds tightly. At a charge of −3 the defect was also relaxed from the structure and spin that it has in HSE06, which gave no clearly lower state that it holds tightly.", "With r²SCAN, VASP also relaxed the states that are stable or nearly so in a larger supercell, of 144 atoms whose images lie 12.5 Å apart, and corrected them likewise. That changed their energies by −0.08 eV at +4, −0.02 eV at +3, −0.02 eV at +2, −0.03 eV at +1, −0.05 eV at 0, +0.01 eV at −1, −0.02 eV at −2 and −0.02 eV at −3. One more state was run in that cell, but at a charge of +5, a carrier that was held in the first cell didn't stay localised there by our test, which can be too strict, so its energy is less sure. DD-RSH-CAM wasn't run in that cell, and its energies at those charges are given the same changes. Any other charge takes the change of the nearest one that was repeated.", "As the Fermi level rises through the gap, the defect's charge seems to go from +5 to +3, then +2, then +1, then 0, then −1, then −3. (+5/+3) isn't settled, and came out 0.69 eV above the valence-band top and 5.64 eV below the conduction-band bottom. It takes more than one electron at once (negative U), and there the charge +4 lies 0.30 eV higher. (+3/+2) lies 3.42 eV above the valence-band top and 2.90 eV below the conduction-band bottom. (+2/+1) lies 4.32 eV above the valence-band top and 2.01 eV below the conduction-band bottom. (+1/0) lies 5.31 eV above the valence-band top and 1.01 eV below the conduction-band bottom. (0/−1) lies 5.68 eV above the valence-band top and 0.65 eV below the conduction-band bottom. (−1/−3) lies 6.17 eV above the valence-band top and 0.15 eV below the conduction-band bottom. It takes more than one electron at once (negative U), and there the charge −2 lies 0.35 eV higher.", "Counting from the valence-band top, the study from r²SCAN's energies, in HSE06's gap of 5.2 eV, has (+4/+3) at 0.73 eV; (+3/+2) at 2.29 eV; (+2/+1) at 3.93 eV; (+1/−1) at 4.44 eV; (−1/−2) at 5.06 eV.", "At a charge of +3, with four unpaired electrons and 91% of the atoms' spin on one Mn, it has 4 O at 1.84 to 1.87 Å. At a charge of +2, with three unpaired electrons and 92% of the atoms' spin on one Mn, it has 4 O at 1.90 Å. At a charge of +5, with four unpaired electrons and 70% of the atoms' spin on one Mn, it has 5 O at 1.80 to 1.85 Å. At a charge of +1, with four unpaired electrons and 86% of the atoms' spin on one Mn, it has 4 O at 2.02 to 2.06 Å. At a charge of 0, with three unpaired electrons and 74% of the atoms' spin on one Mn, it has 5 O at 2.03 to 2.29 Å.", "The defect's own relaxation in DD-RSH-CAM gained 0.88 eV at +5, 0.17 eV at +4, 0.12 eV at +3, 0.08 eV at +2, 1.09 eV at +1, 0.25 eV at 0, 0.53 eV at −1, 0.34 eV at −2 and 2.50 eV at −3.", "At a charge of +2 the defect can capture a hole from the valence-band top, which frees 3.42 eV. The atoms then move, by 2.4 amu^½ Å in mass-weighted distance, and give 1.11 eV to phonons, so the emission peaks at 2.31 eV. Of that relaxation, 0.38 eV is the correction for the cell's size, mostly for the ions' polarisation beyond it. The motion and its forces are only those within the cell. By the forces that set off that motion, the phonons' mean energy is 66 meV, and so the Huang–Rhys factor is 17. That makes the band 0.64 eV wide at half its height in the cold, and 0.69 eV at 300 K. The two states' parabolas cross 1.2 eV up, which is the classical barrier to capture without light. Any error in DD-RSH-CAM's gap passes into these energies. Stiff modes rule the phonons' mean energy, so the Huang–Rhys factor is a lower bound. This isn't the light of a transition within Mn's own d or f shells, which wasn't calculated. This hybrid's light, as it's calculated here, wasn't checked against measurement.", "Where Mn has a partly filled d or f shell, its levels are less sure, since its starting structures and spins come from semilocal functionals, and a hybrid too can misplace such a shell. That near the conduction-band bottom, and at so high a charge, (−1/−3) may not lie in the gap at all, given the error of the correction for the cell's size. At a charge of +5 the correction for the cell's size is 1.9 eV. It takes the charge as a point, and hasn't been tested here at so high a charge, so what rests on that state is less sure than usual.", "The search can miss holes that are trapped on separate anions, and the hybrid was given a further start for them only where its notes say so, on one choice of atoms. So a state with several holes may lie lower than any here, by some tenths of an eV or more, which would move or add levels on the valence band's side."]}, "run_times": ["HSE06 single point, with a search for lower states, in our DFT code (72 atoms): 16 s on one H200.", "HSE06 relaxation, with a search for lower states, in our DFT code (72 atoms): 21 s on one H200.", "HSE06 band edges of the host in our DFT code (12 atoms): 12 s on 16 vCPUs (AMD EPYC).", "HSE06 relaxation of the host's own cell in our DFT code (12 atoms): 41 s on 8 vCPUs (AMD EPYC).", "HSE06 band edges of the host in our DFT code (12 atoms): 31 s on 8 vCPUs (Intel Xeon).", "HSE06 relaxation, with a search for lower states, in our DFT code, 14 runs (73 atoms): 847 to 2,970 s each on 8 vCPUs (AMD EPYC, Intel Xeon).", "DD-RSH-CAM single point, with a search for lower states, in our DFT code (72 atoms): 27 s on one H200.", "DD-RSH-CAM relaxation, with a search for lower states, in our DFT code (72 atoms): 20 s on one H200.", "DD-RSH-CAM band edges of the host in our DFT code (12 atoms): 20 s on 16 vCPUs (AMD EPYC).", "DD-RSH-CAM relaxation of the host's own cell in our DFT code (12 atoms): 230 s on 8 vCPUs (Intel Xeon).", "DD-RSH-CAM band edges of the host in our DFT code (12 atoms): 51 s on 8 vCPUs (AMD EPYC).", "DD-RSH-CAM relaxation, with a search for lower states, in our DFT code, 14 runs (73 atoms): 1,153 to 15,074 s each on 8 vCPUs (AMD EPYC, Intel Xeon).", "HSE06 single point, with a search for lower states, in our DFT code (73 atoms): 973 s on 8 vCPUs (Intel Xeon).", "DD-RSH-CAM single point, with a search for lower states, in our DFT code (73 atoms): 1,260 s on 8 vCPUs (Intel Xeon).", "HSE06 single point of a reference in our DFT code (29 atoms): 1,838 s on 8 vCPUs (AMD EPYC).", "r²SCAN single point, with a search for lower states, in our DFT code, 7 runs (72 to 73 atoms): 62 to 246 s each on 8 vCPUs (AMD EPYC, Intel Xeon).", "r²SCAN single point of a reference in our DFT code (29 atoms): 104 s on 8 vCPUs (AMD EPYC)."]}